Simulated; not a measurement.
{"formula": "ZrTiInN", "space_group": "P-3m1", "property": "surface energy and work function", "of": {"face": "(0 0 0 1)", "terminations": ["Zr, with N at 1.29 Å beneath it as cut", "In, with Ti at 2.36 Å beneath it as cut"]}, "method": {"name": "r²SCAN on a slab", "program": "dft", "known_error": "In our r²SCAN tests, work functions were 0.2 eV too low on average and up to 0.7 (37 faces of 16 crystals), and five elements' mean surface energies within 21% of measurement; compounds' are untested."}, "notes": ["The surface stress is rough: in our test on one face of a metal, it went from 0.8 to 1.9 N/m with the mesh and the thickness.", "The cut breaks 34.0 Zr–In (3.13 Å) bonds per nm², for the two new faces together.", "The slab's two sides differ, so its energy and stress are their means, and any pair of numbers is in the order of the terminations.", "The slab is bare and stoichiometric. A learned potential (PET-OMat) chose its cut and starting positions, from which r²SCAN relaxed it, with its middle held. A reconstruction may have been missed, and no other thickness was tried."], "structure": {"cell": {"a": 3.194, "c": 14.449}, "sites": [["Zr", "2d", "1/3", "2/3", 0.0893], ["Ti", "2d", "1/3", "2/3", 0.4277], ["In", "2d", "1/3", "2/3", 0.736], ["N", "1a", 0, 0, 0], ["N", "1b", 0, 0, 0.5]], "relaxed_in": "r²SCAN", "starting_structure": "a calculated one, made by putting other elements into a structure from the Materials Project or the Crystallography Open Database and relaxing it with the learned potential PET-OMat", "slab": {"atoms": 8, "thickness_A": 14.4, "surface_cell": {"a": 3.19, "b": 3.19, "gamma": 120.0}}}, "values": {"mean_surface_energy_J_per_m2": 1.92, "work_function_eV": [4.55, 4.07], "mean_tensile_surface_stress_averaged_over_directions_N_per_m": 1.4, "outer_atoms_move_out_from_slab_middle_A": [{"Zr": -0.03}, {"In": 0.04}]}, "ground_state": {"method": "r²SCAN", "program": "dft", "energy_above_hull_meV_per_atom": 27, "magnetic_order": "none"}, "notes_on_the_results": {"notes": ["Another cut of this face gives 1.93 J/m², as the mean of its two sides."]}, "run_times": {"this_property": ["The learned potential PET-OMat, first guess at the structure, which DFT may not use (8 atoms): 9 s on 4 vCPUs (Intel Xeon).", "The learned potential PET-OMat, screening and relaxations of candidate slabs, 3 runs (at most 112 atoms): from 25 s (1 face) to 5.3 min (14 faces) on 16 vCPUs, summing to 7.0 min.", "r²SCAN relaxation in a fixed cell (32 atoms, 36 k-points, cell with vacuum, 6 steps): 71 s on 16 vCPUs (Intel Xeon).", "r²SCAN relaxation in a fixed cell (8 atoms, 144 k-points, cell with vacuum, 4 steps): 12 s on 4 vCPUs (AMD EPYC 9R45).", "r²SCAN single point, 5 runs: from 20 s (8 atoms, 1,445 k-points) to 2.1 min (8 atoms, 1,632 k-points) on 4 vCPUs, summing to 5.5 min.", "r²SCAN relaxation in a fixed cell (8 atoms, 144 k-points, cell with vacuum, 5 steps): 35 s on 4 vCPUs (Intel Xeon).", "r²SCAN relaxation in a fixed cell, 2 runs (cell with vacuum, 6 steps): 73 s (32 atoms, 36 k-points) and 96 s (64 atoms, 24 k-points) on 16 vCPUs (AMD EPYC).", "r²SCAN single point (8 atoms, 289 k-points, cell with vacuum): 35 s on 4 vCPUs (Intel Xeon).", "r²SCAN single point, 3 runs: from 52 s (8 atoms, 1,632 k-points) to 2.5 min (32 atoms, 68 k-points, cell with vacuum) on 16 vCPUs (Intel Xeon), summing to 5.2 min.", "Together these used 4.8 vCPU-hours.", "These runs were for 5 cuts of its faces together."]}}